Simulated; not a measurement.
{"formula": "Ag4Bi3InS8", "space_group": "R-3m", "property": "plasma frequency and Fermi velocity", "method": {"name": "r²SCAN", "program": "The DFT code and BoltzTraP2 26.3.1", "known_error": "In our tests on 28 metals, its plasma frequencies missed the measured ones by 13% in the median and were mostly too high, most of all in the magnets Fe and FeSn, at 1.7 and 2.6 times the measured."}, "notes": ["BoltzTraP2 interpolated the bands from 1214 irreducible k-points. The sums over the Fermi surface are at 300 K, without spin–orbit coupling. The plasma frequency is Drude's, unscreened. All electrons are taken to have one mean free path λ, which isn't calculated. Correlations that make electrons heavier are left out.", "The remaining notes are on the crystal's structure and ground state.", "r²SCAN puts Cu's and Ag's filled d levels too high, so such a compound's gap is typically 0.6 to 1.1 eV too narrow, and can close."], "caution": "Some of these results are doubtful; see the notes after them.", "structure": {"cell": {"a": 7.938, "c": 19.074}, "sites": [["Ag", "3a", 0, 0, 0], ["Ag", "9e", 0.5, 0, 0], ["Bi", "9d", 0.5, 0, 0.5], ["In", "3b", 0, 0, 0.5], ["S", "6c", 0, 0, 0.2526], ["S", "18h", 0.1592, 0.8408, 0.5831]], "relaxed_in": "r²SCAN", "starting_structure": "a calculated one from the Alexandria database"}, "values": {"plasma_frequency_eV": 0.78, "rms_fermi_velocity_1e5_m_per_s": 3.4, "resistivity_times_mean_free_path_1e-16_ohm_m2": 318, "lowest_plasma_frequency_eV": 0.71, "highest_plasma_frequency_eV": 0.81, "resistivity_times_mean_free_path_along_best_axis_1e-16_ohm_m2": 292, "resistivity_times_mean_free_path_along_worst_axis_1e-16_ohm_m2": 386}, "ground_state": {"method": "r²SCAN", "program": "dft", "energy_above_hull_meV_per_atom": 28, "magnetic_order": "none"}, "notes_on_the_results": {"notes": ["The plasma frequency is 0.81 eV in the ab plane and 0.71 along c, with a root mean square of 0.78. On their own k-mesh, these sums have 0.043 states per eV and atom at the Fermi level.", "The resistivity times λ is 292 × 10⁻¹⁶ Ω m² in the ab plane and 386 along c, with a harmonic mean of 318.", "In this method it has few carriers, whose number rests on a slight overlap of the bands, so these figures are only rough.", "The remaining notes are on the crystal's structure and ground state.", "The crystal's relaxation began in space group C2/m with 16 atoms in the primitive cell, and ended within 0.03 Å of the higher symmetry of space group R-3m."]}, "run_times": {"this_property": ["r²SCAN single point with band energies, 8 runs (16 atoms, 5×5×5 k-mesh): from 15 s (bands at 68 k-points) to 62 s (bands at 320 k-points) on 16 vCPUs (AMD EPYC), summing to 5.2 min.", "BoltzTraP2, band interpolation and Boltzmann transport, 4 runs (16 atoms, 4 bands): from 2 s (68 irreducible k-points) to 7 s (1,214 irreducible k-points) on 4 vCPUs (AMD EPYC), summing to 16 s.", "Together these used 84 vCPU-minutes."]}}